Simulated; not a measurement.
{"formula": "C4H4O4", "space_group": "Pc", "property": "band gap under pressure", "method": {"name": "r²SCAN+rVV10, from cells of slightly less and more volume with the shape and atoms relaxed, at 0 K", "program": "dft", "known_error": "In our tests of r²SCAN on nine mostly stiff crystals without moments, the gap's dE/d ln V was on average 1.0 eV from the measured one and its dE/dP 7 meV per GPa, though a soft crystal's error per GPa can be many times that."}, "notes": ["Its molecules, chains or layers are only weakly bound to one another, so the modulus, and any slope per GPa, is rough.", "The remaining notes are on the crystal's structure and ground state.", "In a crystal of molecules, the gap in r²SCAN+rVV10 was typically 35 to 45% narrower than by G₀W₀ in our tests."], "structure": {"cell": {"a": 3.523, "b": 7.389, "c": 8.367, "beta": 99.68}, "sites": [["C", "2a", 0, 0.0276, 0], ["C", "2a", 0.0904, 0.3648, 0.0477], ["C", "2a", 0.1579, 0.1909, 0.0888], ["C", "2a", 0.8434, 0.4484, 0.906], ["H", "2a", 0.0116, 0.231, 0.5074], ["H", "2a", 0.2376, 0.4655, 0.1301], ["H", "2a", 0.3534, 0.1634, 0.201], ["H", "2a", 0.6974, 0.2139, 0.8119], ["O", "2a", 0.1319, 0.1222, 0.5711], ["O", "2a", 0.6625, 0.35, 0.7875], ["O", "2a", 0.7658, 0.0291, 0.8719], ["O", "2a", 0.8057, 0.3857, 0.3991]], "relaxed_in": "r²SCAN+rVV10", "starting_structure": "a measured one from the Crystallography Open Database"}, "values": {"gap_slope_with_pressure_meV_per_GPa": -115, "gap_slope_with_log_volume_eV": 1.83, "least_direct_gap_slope_with_log_volume_eV": 1.41, "hydrostatic_bulk_modulus_GPa": 16.0}, "ground_state": {"method": "r²SCAN+rVV10", "program": "dft", "energy_above_hull_meV_per_atom": 174, "band_gap_eV": 3.15, "magnetic_order": "none"}, "notes_on_the_results": {"notes": ["With 2% less and more volume (steps of 0.02 in ln V), and the shape and atoms relaxed, the pressure changes by +0.35 and −0.29 GPa, which is a bulk modulus of 16.0 GPa. Each 1% of volume changes a by 0.55%, b by 0.12% and c by 0.39%, and the angles too.", "The r²SCAN+rVV10 gap changes by −37 meV when squeezed and by +36 meV when stretched, so dE/d ln V is 1.83 eV and dE/dP is −114.6 meV per GPa.", "The least direct gap changes by −28 meV when squeezed and by +28 meV when stretched, so its dE/d ln V is 1.41 eV and its dE/dP is −87.9 meV per GPa.", "The remaining notes are on the crystal's structure and ground state.", "Its volume ends 7% smaller than in the measured structure from which it began. The calculation leaves out thermal and zero-point expansion."]}, "run_times": {"this_property": ["r²SCAN+rVV10 relaxation in a fixed cell, 9 runs (24 atoms, 180 k-points): from 12 s (4 steps) to 63 s (8 steps) on 16 vCPUs, summing to 5.0 min.", "r²SCAN+rVV10 single point with band energies, 3 runs (24 atoms, 40 k-points): from 9 s (bands at 67 k-points) to 11 s (bands at 69 k-points) on 16 vCPUs (Intel Xeon), summing to 30 s.", "Together these used 88 vCPU-minutes."]}}